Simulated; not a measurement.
{"formula": "CsNbS3", "space_group": "P2_1/m", "property": "relaxed structure and formation energy", "method": {"name": "r²SCAN+rVV10", "program": "dft"}, "notes": ["DFT took every step of the relaxation. No distortion of lower symmetry was looked for, except any that an order of spins or orbitals brings, so the crystal may be unstable against one.", "The hull is built from a list of measured and predicted phases of these elements, in the same method. Most of those were relaxed by a learned potential and then loosely by DFT, which in a few left the potential's cell as it was.", "In our tests the cohesive energies of 22 transition metals missed by 0.4 eV per atom on average, and a compound carries its elements' errors in proportion.", "A label such as S1 counts that element's sites, in the structure's order.", "The formation energy is relative to bcc Cs, bcc Nb and orthorhombic S₈."], "caution": "Some of these results are doubtful; see the notes after them.", "structure": {"cell": {"a": 6.589, "b": 6.617, "c": 6.65, "beta": 96.84}, "sites": [["Cs", "2e", 0.1318, 0.25, 0.3477], ["Nb", "2e", 0.5817, 0.25, 0.9464], ["S", "2e", 0.8828, 0.25, 0.8329], ["S", "4f", 0.3895, 0.5105, 0.7652]], "relaxed_in": "r²SCAN+rVV10", "before_relaxation": {"source": "a calculated one from the Open Quantum Materials Database", "space_group": "P2_1/m", "cell": {"a": 6.99, "b": 6.589, "c": 7.594, "beta": 110.01}, "sites": [["Cs", "2e", 0.2026, 0.25, 0.3261], ["Nb", "2e", 0.5701, 0.25, 0.9588], ["S", "2e", 0.8373, 0.25, 0.8646], ["S", "4f", 0.3489, 0.5086, 0.7745]]}}, "values": {"formation_energy_eV_per_atom": -1.326, "energy_above_hull_meV_per_atom": 8, "cohesive_energy_eV_per_atom": 4.68, "band_gap_eV": 0.93, "gap_is_direct": false, "least_direct_gap_eV": 1.01, "density_g_per_cm3": 3.71, "volume_Å3_per_atom": 28.79, "magnetic_order": "none", "dimensions_of_bonding": 3, "is_polar": false, "nearest_neighbours_Å": {"Nb–S": 2.2, "Cs–S": 3.52}, "neighbours": {"Cs": "10 S at 3.52 to 3.79 Å", "Nb": "5 S (1 at 2.20, 2 at 2.38 and 2 at 2.48 Å) [NbS₅ square pyramid]", "S1": "1 Nb at 2.20 Å and 4 Cs (2 at 3.52, 1 at 3.62 and 1 at 3.79 Å)", "S2": "2 Nb at 2.38 and 2.48 Å (95° apart) and 3 Cs (1 at 3.53, 1 at 3.69 and 1 at 3.78 Å)"}, "shortest_distances_of_other_pairs_Å": {"Nb–Nb": 3.58}, "lowest_mixture_of_other_formulas": [{"formula": "CsNb3S6", "space_group": "P6_322", "share_of_atoms": 0.429, "formation_energy_eV_per_atom": -1.413, "structure_is_by_analogy": true}, {"formula": "Cs3Nb2S11", "space_group": "P2_1/c", "share_of_atoms": 0.305, "formation_energy_eV_per_atom": -1.042, "structure_is_from": "the Materials Project"}, {"formula": "Cs3NbS4", "space_group": "Pnma", "share_of_atoms": 0.267, "formation_energy_eV_per_atom": -1.522, "structure_is_from": "Alexandria"}], "energy_above_that_mixture_meV_per_atom": 3}, "notes_on_the_results": {"notes": ["The crystal's relaxation moved far from the starting structure.", "Through its 5 S, Nb shares edges with 2 Nb. That count leaves out Cs.", "Started from a learned potential's guess instead, DFT relaxes the crystal into another form, which isn't clearly lower.", "The crystal lies 8 meV per atom above another structure of this formula, one from Alexandria in space group Pnma. That structure has a formation energy of −1.334 eV per atom and 28.7 Å³ per atom, and is listed with 20 atoms in its primitive cell. On its own mesh of k-points, that structure's gap is 1.2 eV in r²SCAN+rVV10.", "No moments survive from a start with parallel spins.", "The band gap is indirect, from a point near k = (0.37, 0, −0.46) to the zone-boundary point k = (0, 0, 0.5). The least direct gap lies at a point near k = (0.29, 0, 0.46). Here k is in the reciprocal axes of the conventional cell.", "At its size, the gap in r²SCAN+rVV10 is typically 20 to 40% too narrow, by our tests, and can be under half the real one."], "on_the_method": {"known_error": "On compounds with a large volume per atom in our tests, it missed measured formation enthalpies by 0.06 eV per atom and volumes by 1.7% on average. Its competing phases and elements may have used any of our builds. Put on one zero, their energies agreed within 0.13 meV per atom in nine of ten, but about one magnetic run in fifty ended in another state."}}, "run_times": {"relaxation_and_ground_state": ["The learned potential PET-MAD, first guess at the structure, which DFT may not use (10 atoms): 22 s on 4 vCPUs (Intel Xeon).", "r²SCAN+rVV10 single point, 3 runs (10 atoms): from 14 s (36 k-points, spin-polarised) to 17 s (30 k-points, spin-polarised) on 4 vCPUs (Intel Xeon), summing to 46 s.", "r²SCAN+rVV10 single point, 2 runs (10 atoms): 6 s (150 k-points) and 12 s (192 k-points) on 16 vCPUs (Intel Xeon).", "r²SCAN+rVV10 relaxation, 5 runs (10 atoms): from 7 s (36 k-points, 2 steps) to 14 s (60 k-points, 9 steps) on 16 vCPUs (Intel Xeon), summing to 46 s.", "r²SCAN+rVV10 single point with band energies, 3 runs (10 atoms, 90 k-points): from 8 s (bands at 20 k-points) to 15 s (bands at 35 k-points) on 16 vCPUs (Intel Xeon), summing to 36 s.", "Together these used 31 vCPU-minutes."]}}